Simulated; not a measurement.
{"formula": "HfTa2Ga", "space_group": "Cmcm", "property": "orbital make-up of the electronic states", "method": {"name": "r²SCAN, with Löwdin's projections of the states", "program": "our DFT code", "known_error": "In our tests on 61 crystals, our DFT code and VASP agreed within 0.05 eV on a centre and 1 point on a share nine times in ten, but another choice of orbitals often changes a share by 10 to 60% of itself, and typically moves a centre by 0.1 eV, or by 0.3 for an early metal's d and 0.7 for a metal's p."}, "notes": ["Our DFT code projects the states on free atoms' orbitals, made orthogonal by Löwdin's method, and our own script averages over energy, so counts and shares are approximate.", "A shell's centre is the mean energy of the middle 80% of its filled states, over all its element's atoms, and its marks are the means around their 10% and 90% points. Its count includes its share of the bonds, so a formally empty shell has one too.", "Energies are from the Fermi level, and states are counted down to −17 eV. A shell may have gaps between its marks, so its centre is a mean and needn't be a level. Weight in a distant band can pull a mark far out, and the centre too.", "Densities of states are of both spins, and are converged to about 5%, except beside narrow peaks and in dips. Those at the Fermi level are averaged over about 0.1 eV, so beside a steep edge they take in its tail.", "The rest of the states lies in shells that aren't named, such as most elements' outer s, or in no orbital, as between the atoms. Most metals' empty p shells aren't projected on, so their neighbours' counts and shares take in part of that weight.", "These states are calculated without spin–orbit coupling, which would split Hf 5d and Ta 5d."], "structure": {"cell": {"a": 4.192, "b": 19.672, "c": 3.594}, "sites": [["Hf", "4c", 0, 0.195, 0.25], ["Ta", "4c", 0, 0.5575, 0.25], ["Ta", "4c", 0, 0.9386, 0.25], ["Ga", "4c", 0, 0.3368, 0.25]], "relaxed_in": "r²SCAN", "starting_structure": "a calculated one from the Alexandria database"}, "values": {"filled_shells": {"Hf 5d": {"electrons_per_atom": 2.9, "centre_eV": -1.71, "lower_mark_eV": -5.4, "upper_mark_eV": -0.3}, "Ta 5d": {"electrons_per_atom": 4.0, "centre_eV": -1.95, "lower_mark_eV": -4.1, "upper_mark_eV": -0.4}, "Ga 4s": {"electrons_per_atom": 1.1, "centre_eV": -6.82, "lower_mark_eV": -8.4, "upper_mark_eV": -3.1}, "Ga 4p": {"electrons_per_atom": 2.6, "centre_eV": -2.44, "lower_mark_eV": -5.3, "upper_mark_eV": -0.7}}, "states_at_the_fermi_level_per_eV_per_atom": 0.83, "mean_states_per_eV_per_atom_in_ranges_from_the_fermi_level": {"−1.5 to 0 eV": 1.06, "−0.3 to 0 eV": 0.9, "0 to 0.3 eV": 0.73, "0 to 1.5 eV": 0.51}, "shares_at_the_fermi_level_percent": {"Ta 5d": 49, "Hf 5d": 33, "Ga 4p": 7, "the rest": 10}, "states_at_the_fermi_level_per_eV_per_atom_of_its_element": {"Hf 5d": 1.09, "Ta 5d": 0.82, "Ga 4s": 0.017, "Ga 4p": 0.25}}, "ground_state": {"method": "r²SCAN", "program": "our DFT code", "energy_above_hull_meV_per_atom": 75, "magnetic_order": "none"}, "notes_on_the_results": {"notes": ["Within 1.5 eV of the Fermi level the density of states, per eV and atom and averaged over about 0.1 eV, is highest (1.64) at −1.40 eV. It stays above half of that from −1.98 to −1.02 eV, which reaches beyond those 1.5 eV. Within 1.5 eV of the Fermi level it is lowest (0.34) at +1.15 eV."]}, "run_times": {"this_property": ["Our DFT code, r²SCAN single point with density of states (8 atoms, 810 k-points, 4,608-point k-mesh for the density of states): 57 s on 16 vCPUs (AMD EPYC)."]}}